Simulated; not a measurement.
{"property": "core-level binding energies and their shifts (XPS)", "surface": "bare Ru(0001)", "species": "C2H4 (ethylene), adsorbed whole. 2 of its C are each bonded to 2 Ru of the surface; 2 of its H are each bonded to 1 Ru of the surface.", "structure_from": "r²SCAN+rVV10 in our DFT code relaxed it, after a search with a learned potential. It's the lowest structure found in which the adsorbate stays whole, and its reactions, which may lead lower, weren't searched for. In that functional it lies at -1.69 eV from the clean slab and the free adsorbate.", "series": ["Core levels after adsorption of the C2 hydrocarbons on bare Ru(0001), changing the order of the C–C bond", "Core levels after adsorption of C2H4 on the close-packed faces of bare metals, changing the metal", "Core levels after adsorption of C2H4 on the metals, nitrides and oxides that meet in selective deposition, changing the surface", "Core levels after adsorption of C2H4 on Ru(0001), changing how the surface is ended"], "slab": "The slab was cut from the bulk crystal, with 4 atomic layers. The lowest 2 are held at the bulk's places. Here its cell has 64 Ru, 2 C and 4 H in all, on 1.01 nm², which makes 0.99 of the added species per nm².", "definition": "A binding energy is the energy that takes one electron out of that atom's core shell, with the other electrons relaxed and the nuclei held, as in the main line of an X-ray photoelectron spectrum (XPS). It counts from the Fermi level. For a shift from a gas, the clean face's work function is added. A shift is this line less the other, so that a positive one is a higher binding energy. Its initial-state part is the change in the depth of the shell's Kohn–Sham level without a hole, and its final-state part is the rest, which is negative where the hole is better screened. Satellites, multiplets and vibrations are left out.", "method": "Plane-wave PAW DFT in VASP 6.6.1, in r²SCAN, RPBE and PBEsol, all on that one structure, with a cutoff of 450 eV, real-space projectors, Gaussian smearing of 0.15 eV, a shifted 3×3 mesh, and the Coulomb kernel cut off across the vacuum. The PAW files are Ru, C and H. Each energy is the difference of two self-consistent total energies, with and without the hole (ΔSCF). The hole is spherical and has no spin, and the rest of the core is frozen. The runs have no spin. The electron goes to the Fermi level. Our own classical correction, for a charge and its mirror image with the calculated dipole, takes out the repulsion of the hole's periodic images. Charges are Bader's, from critic2, and count the hole's own. They're only a rough guide to a shift, since a hole makes its atom's basin swell, and the border between two atoms of one element moves easily. So a species' gain of Bader electrons overstates what the hole draws from the slab, most of all where its atom is bonded to the surface. A bond here is a distance within about 0.4 Å of the sum of two covalent radii.", "scale": "The calculation gives only differences, so each functional is made to match one measured line of each element, which no shift depends on: C 1s at 290.84 eV in CH4 gas (as given by Wang and Chong, 2025); Ru 3d5/2 at 280 eV from the Fermi level in ruthenium (as given by the X-Ray Data Booklet).", "known_errors": "Our lab check was on faces of metals, clean and with atoms or small molecules. r²SCAN missed 19 measured shifts of the substrate's own top atoms by 0.07 eV on average, or 20% of their mean size (RPBE by 0.06 eV and PBEsol by 0.06 eV), and by 0.1 at most, and had the right sign in 15 of the 15 of 0.2 eV or more. It missed 34 binding energies by 0.20 eV on average, or 0.05% (RPBE by 0.26 eV and PBEsol by 0.27 eV), and by 0.7 at most. In a change of those from one species or surface to another it missed by 0.29 eV, or 23% of the changes' mean size. That met our own marks. On the molecules by which we chose the PAW files, r²SCAN's shifts differed on average from those of all-electron PySCF, whose whole core relaxes, by 0.05 eV for C (1%; 10 molecules; 0.03 eV in the final-state part alone) and 0.34 eV for Ru (5%; 3 molecules; 0.07 eV in the final-state part alone). In tests on Al, Cu or Ru, a line moved by 0.02 eV on average and 0.07 at most with the holes twice as far apart, at the same coverage (6 holes, in PBEsol); by 0.01 eV on average and 0.02 at most with a finer k-mesh (6 holes, in PBEsol); by 0.04 eV on average and 0.14 at most with a cutoff of 600 eV and exact projectors (6 holes, in r²SCAN). At the top of a tall species the holes' distance moved one by 0.11 eV. No thicker slab of a metal was tested. No shift of a surface species from a free molecule was checked against measurements, and such a one also has the error of the face's vacuum level. The lines are for this coverage, and include the field of the species in the other cells. In three PBEsol tests outside metals, a quarter of the coverage moved a line by 0.14 to 0.37 eV, or 14 to 27% of the species' change to the vacuum level. A line also depends on its structure: bonds 0.02 Å shorter moved one molecule's Hf 4f by 0.22 eV.", "substrate": {"about": "Its own lines are of a hole in a supercell of 96 atoms of the bulk crystal, at the slab's calculated lattice. The scales' crystals have lattices of their own, so even a pure metal's line can differ a little from the one that sets its scale.", "binding_energy_eV": {"Ru 3d5/2": {"r²SCAN": 279.99, "RPBE": 280.0, "PBEsol": 279.99}}, "clean_face's_work_function_eV": {"r²SCAN": 5.05, "RPBE": 4.87, "PBEsol": 5.17}, "work_function_with_the_species_in_r²SCAN_eV": 4.48}, "lines": [{"line": "C 1s", "atom": "C1", "which_is": "C in C2H4, bonded to 2 H and C, and to 2 Ru of the surface", "atoms_like_it_with_itself": 2, "bond_lengths_ang": {"H": [1.09, 1.14], "C": [1.45], "surface Ru": [2.18, 2.36]}, "height_over_the_clean_face's_outermost_heavy_atom_ang": 1.9, "binding_energy_eV": {"r²SCAN": 284.29, "RPBE": 284.33, "PBEsol": 284.4}, "shifts": [{"from": "free C2H4's C bonded to 2 H and C", "eV": {"r²SCAN": -1.49, "RPBE": -1.61, "PBEsol": -1.35}, "initial-state_part_in_r²SCAN_eV": 2.19, "final-state_part_in_r²SCAN_eV": -3.68}], "in_r²SCAN": {"bader_charge_without_and_with_the_hole_e": [-0.28, -1.16], "species'_gain_of_bader_electrons_with_the_hole": 0.79, "correction_for_the_hole's_images_already_included_eV": -0.01}}, {"line": "Ru 3d5/2", "atom": "Ru2", "which_is": "surface Ru bonded to H and 9 Ru, and to C of the species", "atoms_like_it_with_itself": 2, "bond_lengths_ang": {"H": [1.97], "Ru": "2.59 to 2.76", "species C": [2.36]}, "height_over_the_clean_face's_outermost_heavy_atom_ang": 0.0, "binding_energy_eV": {"r²SCAN": 279.75, "RPBE": 279.76, "PBEsol": 279.77}, "shifts": [{"from": "the substrate's own line", "eV": {"r²SCAN": -0.25, "RPBE": -0.24, "PBEsol": -0.22}, "initial-state_part_in_r²SCAN_eV": -0.22, "final-state_part_in_r²SCAN_eV": -0.03}], "in_r²SCAN": {"bader_charge_without_and_with_the_hole_e": [0.03, -0.24], "correction_for_the_hole's_images_already_included_eV": 0.0}}, {"line": "Ru 3d5/2", "atom": "Ru3", "which_is": "surface Ru bonded to 9 Ru, and to 2 C of the species", "atoms_like_it_with_itself": 1, "bond_lengths_ang": {"Ru": "2.61 to 2.76", "species C": [2.18, 2.18]}, "height_over_the_clean_face's_outermost_heavy_atom_ang": 0.1, "binding_energy_eV": {"r²SCAN": 279.87, "RPBE": 279.88, "PBEsol": 279.88}, "shifts": [{"from": "the substrate's own line", "eV": {"r²SCAN": -0.12, "RPBE": -0.12, "PBEsol": -0.11}, "initial-state_part_in_r²SCAN_eV": -0.13, "final-state_part_in_r²SCAN_eV": 0.01}], "in_r²SCAN": {"bader_charge_without_and_with_the_hole_e": [0.11, -0.18], "correction_for_the_hole's_images_already_included_eV": 0.0}}], "agreement_of_the_functionals": {"shifts_whose_sign_they_agree_on": 3, "shifts_whose_sign_they_disagree_on": 0, "their_mean_span": "0.10 eV, or 16% of the shifts' mean size"}, "clean_face's_top_atoms'_binding_energies_in_r²SCAN_eV": ["Ru bonded to 9 Ru, 0.0 Å deep: 279.65", "Ru bonded to 12 Ru, 2.0 Å deep: 280.16"], "structure": {"about": "In Å, with z along the outward normal. The atoms with lines are numbered, and the rest of the species and the slab's nearest atoms follow.", "cell_ang": [[10.788, 0.0, 0.0], [-5.394, 9.343, 0.0], [0.0, 0.0, 19.0]], "atoms": ["C1 0.00 0.00 0.00", "Ru2 -0.77 1.21 -1.87", "Ru3 0.51 -1.13 -1.79", "C -0.73 -1.25 0.00", "H -1.86 -1.13 0.07", "H -0.43 -2.07 0.65", "H 0.85 0.14 0.66", "H -0.67 0.92 0.07", "Ru -2.15 -1.19 -1.87", "Ru 0.57 1.96 -3.95", "Ru -2.13 1.96 -3.95", "Ru -0.77 -0.39 -3.94", "Ru 0.57 -2.72 -3.97", "Ru 1.92 -0.38 -3.97", "Ru 0.57 3.54 -1.91", "Ru -2.14 3.53 -1.90", "Ru 1.94 1.19 -1.91", "Ru -0.78 -3.52 -1.91", "Ru -3.50 1.19 -1.90", "Ru 1.92 -3.50 -1.91", "Ru 3.27 -1.16 -1.91", "Ru 1.90 5.83 -1.91", "Ru 5.94 -1.16 -1.90"]}, "run_times": ["the ground state of a slab in VASP, in PBEsol and then RPBE and then r²SCAN (70 atoms): 1,020 s on 16 vCPUs (Intel Xeon).", "a core hole of a slab in VASP, in PBEsol and then RPBE and then r²SCAN, 3 runs (70 atoms): 1,276 to 1,875 s each on 16 vCPUs (AMD EPYC, Intel Xeon)."]}